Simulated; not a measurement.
{"fragment": "C", "formula": "C", "covered_by": "O*, 20 in the cell, or 14.8 a nm²", "face": "Ru(10-15)", "about": "Part of a network of reactions for the thermal atomic layer deposition of Ru on itself. The slab was cut from the crystal at rev-vdW-DF2's lattice (a = 2.711, c = 4.276 Å), and is 7.2 Å thick, with its lowest 50% of atoms held. It has narrow (0001) terraces, between steps of both close-packed sorts. In rev-vdW-DF2's tests of this slab with Cl, CO and an adatom, a finer k-mesh than the energies' moved an energy of adsorption by up to 0.01 eV (0.6%), a wider cell (where the site was the same) by 0.01 eV (0.6%), and more held layers by 0.13 eV (7.0%), where the percentages are of those energies' mean size.", "method": "Plane-wave PAW DFT in our DFT code. rev-vdW-DF2 made the structures and vibrations, from starts that learned potentials proposed, and r²SCAN+rVV10, optB88-vdW and RPBE are single points on those structures. optB88-vdW is close kin to rev-vdW-DF2, so their agreement shows little. RPBE has no dispersion, so it binds large fragments too weakly, to the slab and to each other. A star marks what is adsorbed. Energies are electronic, with no zero-point energy unless they say so. PET-MAD ran with D3 dispersion. The slab is Ru80, with its lowest 40 atoms held, in a cell of 1.35 nm² by 22.5 Å, with a dipole correction. Its k-mesh is 2×2 shifted for structures and 3×3 for energies, which are extrapolated from a Gaussian smearing of 0.2 eV. Each energy had a search for lower electronic states. rev-vdW-DF2's also tested for a magnet, and the other methods have spin only where it found one. In a bond or a structure the slab's atoms are marked (s) and the layer's (l), and z is from the slab's highest atom under the layer alone. Atoms count as bonded within 1.22 times the sum of their covalent radii plus 0.1 Å, and hollows of different stacking aren't told apart. Wavenumbers are with the slab held still, so by the reduced mass the stretch of a bond to one of its atoms is too low, by up to about half where that atom is much the lighter. The layer is held still too, so the stretch of a heavy atom's bond to one of its light atoms can be several times too low. The layer's copies are spectators, and whatever the equation names is added to them. Every structure has that same count, which stay whole on the slab but are arranged anew, and its energy is taken against the layer alone, as its own search arranged it, which needn't be the lowest way. What is added can squeeze the spectators into the rest of a small cell, which can cost more than on a wide face at this coverage. Only a metal atom that is added, bare or in a complex, may bond to spectators, and not if one of its ligands is their like. Any other bond to one counts as another species, and so as another step. Whether such a layer would form, or last at a process's temperature, isn't tested here.", "the_layer_alone_in_rev-vdW-DF2": {"copies_by_their_bonds": {"O to 3 Ru": 14, "O to 2 Ru": 6}}, "known_errors": ["Against 9 binding energies of H, O and small molecules on Ru, Rh and Ir, derived from measurements, the mean absolute error was 0.33 eV (29% of the mean size) in rev-vdW-DF2, 0.49 (43%) in r²SCAN+rVV10, 0.33 (29%) in optB88-vdW and 0.29 (25%) in RPBE. In rev-vdW-DF2, all of them were too strong. RPBE's error is mostly that of NH₃ and two alkanes, which it binds too weakly or not at all. In rev-vdW-DF2, 7 differences between them of over 0.2 eV (0.61 on average) were 25% off, and 100% had the right sign. So rev-vdW-DF2 missed our pass mark (0.2 eV and 25%, with differences under 50% off and 85% right in sign). Trends between faces are barely tested. No measured case had a halogen, a precursor or a large ligand, or was on Mo or a compound.", "That check is of clean faces. Among spectators only two values were checked, water's binding among O on Ru and CO's barrier to burning among O on Rh (with 0.44 of a layer, against the measured 0.5), and the mean absolute error was 0.18 eV (20% of the mean size) in rev-vdW-DF2, 0.33 (37%) in r²SCAN+rVV10, 0.18 (21%) in optB88-vdW and 0.27 (30%) in RPBE. These are too few for a pass.", "A lower arrangement may exist. A fragment that is no step's reactant has seldom had such a start.", "Of 161 random states and tops on covered faces, a search twice as long from another seed found one lower by over 0.1 eV for 29 (18%), by 1.12 eV at most, and only a higher one for 25. It found one for 1 of the 2 that had none.", "In 14 random cases with no spin in the narrower cells, VASP's r²SCAN+rVV10 gave the saddles' heights over their two ends within 0.008 eV of this program's on average (1.0% of their mean size), and 0.04 eV at worst."], "search": "The learned potential PET-MAD relaxed 64 starts, and then 32 changes to the lowest. Some were set aside, as a spectator rose out of contact with the slab (13 starts); it bonded to a spectator (1 start). Another learned potential relaxed the lowest again. DFT relaxed 3 of the proposed structures.", "reaction": "CH4(g) → C* + 2 H2(g)", "its_energy_eV": {"covered": {"rev-vdW-DF2": 2.24, "r²SCAN+rVV10": 2.34, "optB88-vdW": 2.22, "RPBE": 2.69, "range": "0.47 eV, 20% of their mean size (0.12 eV without RPBE)", "signs": "agree"}, "clean": {"rev-vdW-DF2": 1.03, "r²SCAN+rVV10": 1.09, "optB88-vdW": 1.15, "RPBE": 1.41}}, "rise_from_the_clean_face_eV": {"rev-vdW-DF2": 1.21, "r²SCAN+rVV10": 1.25, "optB88-vdW": 1.07, "RPBE": 1.28, "range": "0.21 eV, 17% of their mean size (0.18 eV without RPBE)", "signs": "agree"}, "in_rev-vdW-DF2": {"bonded": "C to 5 Ru", "bonded_on_the_clean_face": "C to 5 Ru", "bonds_to_the_slab_Å": {"C1–Ru(s)": [2.03, 2.03, 2.09, 2.13, 2.3]}, "bader_charge_e": -0.69, "work_function_eV": {"the_layer_alone": 6.89, "with_it": 6.56}, "wavenumbers_cm-1": "392 438 619", "to_the_nearest_spectators_Å": ["C1–O(l) 2.71", "C1–O(l) 2.96", "C1–O(l) 3.10"], "structure_Å": "C1 0.00 0.00 -1.09; Ru(s) -0.24 -1.33 -2.61; Ru(s) -0.53 1.39 -2.57; Ru(s) 1.54 1.70 -1.14; Ru(s) 1.85 -1.04 -1.16; Ru(s) -1.21 -0.28 0.51; O(l) -0.81 1.37 1.09; O(l) 2.80 0.45 -0.26; O(l) -0.60 -1.78 1.37"}, "notes_on_the_results": {"doubts": ["C*, with the layer, moves an atom of the slab by about 1.37 Å, so it doesn't simply lie on the face as that was cut."]}, "run_times": ["a search for a fragment's layers with the learned potential PET-MAD (112 atoms): 3,385 s on 16 vCPUs (AMD EPYC).", "anneals by molecular dynamics, and relaxations with a learned potential, and not DFT (100 atoms): 160 s on one shared H100.", "relaxations with a learned potential, and not DFT, 2 runs (100 to 101 atoms): 1 to 2 s each on one shared H100.", "rev-vdW-DF2 relaxation of a slab in our DFT code, 8 runs (100 to 101 atoms): 105 to 322 s each on 16 vCPUs (AMD EPYC).", "rev-vdW-DF2 single point on a slab in our DFT code, with a search for lower electronic states, 3 runs (100 to 101 atoms): 35 to 1,236 s each on 16 vCPUs (AMD EPYC, Intel Xeon).", "a search for a fragment's poses with the learned potential PET-MAD (81 atoms): 53 s on 16 vCPUs (AMD EPYC).", "a search for a fragment's poses among spectators with the learned potential PET-MAD (101 atoms): 381 s on 16 vCPUs (Intel Xeon).", "r²SCAN+rVV10 single point on a slab in our DFT code, with a search for lower electronic states, 2 runs (100 to 101 atoms): 318 to 363 s each on 16 vCPUs (AMD EPYC).", "optB88-vdW single point on a slab in our DFT code, with a search for lower electronic states, 2 runs (100 to 101 atoms): 126 to 151 s each on 16 vCPUs (AMD EPYC, Intel Xeon).", "RPBE single point on a slab in our DFT code, with a search for lower electronic states, 2 runs (100 to 101 atoms): 80 to 96 s each on 16 vCPUs (AMD EPYC).", "rev-vdW-DF2 force constants of an adsorbate by finite differences in our DFT code (101 atoms): 310 s on 16 vCPUs (Intel Xeon)."]}